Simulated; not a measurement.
{"formula": "CaFe3Si4O12", "space_group": "C2", "property": "vacancy", "of": {"defect": "O vacancy", "charge": 0}, "method": {"name": "r²SCAN+U (U = 2.5 eV on Fe) supercell, relaxed in a fixed cell", "program": "dft", "known_error": ""}, "notes": ["Only the neutral defect was calculated, though in a crystal with a gap a charged one may cost less.", "An element's sites are numbered in the order in which the structure lists them.", "The remaining notes are on the crystal's structure and ground state.", "In our tests on oxides, the gap in r²SCAN with a U missed measured ones by 0.5 eV on average, and was about as often too wide as too narrow.", "r²SCAN+U can choose the wrong magnetic order, or give one to a crystal that really has none."], "caution": "Some of these results are doubtful; see the notes after them.", "values": {"formation_energy_with_its_atom_put_in_its_element_eV": null, "element_as": null, "change_of_net_moment_muB": null}, "structure": {"cell": {"a": 9.795, "b": 9.069, "c": 5.246, "beta": 106.13}, "sites": [["Ca", "2a", 0, 0.0016, 0], ["Fe", "2a", 0, 0.6129, 0], ["Fe", "2b", 0, 0.4415, 0.5], ["Fe", "2b", 0, 0.7994, 0.5], ["Si", "4c", 0.2042, 0.2898, 1.0015], ["Si", "4c", 0.2087, 0.1099, 0.51], ["O", "4c", 0.1185, 0.4378, 0.8825], ["O", "4c", 0.1195, 0.615, 0.4034], ["O", "4c", 0.1249, 0.7958, 0.9086], ["O", "4c", 0.138, 0.954, 0.4193], ["O", "4c", 0.1473, 0.221, 0.2477], ["O", "4c", 0.1507, 0.1669, 0.7597]], "relaxed_in": "r²SCAN+U (U = 2.5 eV on Fe)", "starting_structure": "a calculated one from the Materials Project"}, "ground_state": {"method": "r²SCAN+U", "program": "dft", "energy_above_hull_meV_per_atom": 7, "magnetic_order": "antiferromagnetic"}, "notes_on_the_results": {"notes": ["Those differ slightly, which adds to the error of any difference between the runs, and can by itself fail a check.", "Its energy isn't settled. It changes how the orbitals are filled over 5.0 Å away, so the supercell has left the crystal's state. In a supercell of 120 atoms that repeats every 10.5 Å, the calculation gave 5.59 eV for the vacancy on O2, against O₂'s fitted energy. The vacancy is set against the supercell relaxed without it, which lies 0.08 eV under the undistorted crystal. A lone vacancy's energy in this crystal may be very different, so nothing here counts as a value. A learned potential (PET-OMat) gave DFT its first guess."]}, "run_times": {"this_property": ["The learned potential PET-OMat, relaxations of a supercell with a vacancy (119 atoms, 6 defect positions): 2.9 min on 16 vCPUs (AMD EPYC).", "r²SCAN+U relaxation in a fixed cell, 19 runs (4 k-points, spin-polarised): from 2.1 min (120 atoms, 6 steps) to 10 min (119 atoms, 17 steps) on 16 vCPUs, summing to 96 min.", "r²SCAN+U single point (40 atoms, 12 k-points, spin-polarised): 36 s on 4 vCPUs (AMD EPYC).", "r²SCAN+U single point, 3 runs (spin-polarised): from 36 s (40 atoms, 36 k-points) to 3.6 min (120 atoms, 12 k-points) on 16 vCPUs (AMD EPYC), summing to 6.2 min.", "r²SCAN+U relaxation in a fixed cell (119 atoms, 4 k-points, spin-polarised, 11 steps): 64 min on 16 vCPUs (AMD EPYC).", "Together these used 45 vCPU-hours.", "Its runs, timed or not, include those on the perfect crystal, but not any shared ones behind its element's energy."]}}